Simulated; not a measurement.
{"formula": "Ti3VIr2", "space_group": "Pmmm", "property": "plasma frequency and Fermi velocity", "method": {"name": "r²SCAN", "program": "The DFT code and BoltzTraP2 26.3.1", "known_error": "In our tests on 28 metals, its plasma frequencies missed the measured ones by 13% in the median and were mostly too high, most of all in the magnets Fe and FeSn, at 1.7 and 2.6 times the measured."}, "notes": ["BoltzTraP2 interpolated the bands from 1290 irreducible k-points. The sums over the Fermi surface are at 300 K, without spin–orbit coupling. The plasma frequency is Drude's, unscreened. All electrons are taken to have one mean free path λ, which isn't calculated. Correlations that make electrons heavier are left out.", "These are the figures of the magnetic order that is given, and can change much with that order.", "The remaining notes are on the crystal's structure and ground state.", "A non-collinear magnetic order, of which none was calculated, may be lower.", "r²SCAN can give a metal moments that are too large, or that the real one lacks, and can choose the wrong order."], "caution": "The crystal's structure or ground state is in some doubt; see the notes after the results.", "structure": {"cell": {"a": 2.998, "b": 3.229, "c": 9.261}, "sites": [["Ti", "1a", 0, 0, 0], ["Ti", "2q", 0, 0, 0.3337], ["V", "1h", 0.5, 0.5, 0.5], ["Ir", "2t", 0.5, 0.5, 0.1632]], "relaxed_in": "r²SCAN", "starting_structure": "a calculated one from the Alexandria database"}, "values": {"plasma_frequency_eV": 4.0, "rms_fermi_velocity_1e5_m_per_s": 3.86, "resistivity_times_mean_free_path_1e-16_ohm_m2": 13.0, "lowest_plasma_frequency_eV": 2.9, "highest_plasma_frequency_eV": 5.24, "resistivity_times_mean_free_path_along_best_axis_1e-16_ohm_m2": 8.12, "resistivity_times_mean_free_path_along_worst_axis_1e-16_ohm_m2": 25.5}, "ground_state": {"method": "r²SCAN", "program": "dft", "energy_above_hull_meV_per_atom": 101, "magnetic_order": "antiferromagnetic"}, "notes_on_the_results": {"notes": ["The plasma frequency is 5.24 eV along b, 3.50 along a and 2.90 along c, with a root mean square of 4.00. On their own k-mesh, these sums have 0.62 states per eV and atom at the Fermi level.", "The resistivity times λ is 8.12 × 10⁻¹⁶ Ω m² along b, 14.6 along a and 25.5 along c, with a harmonic mean of 13.0.", "The remaining notes are on the crystal's structure and ground state.", "The crystal's relaxation began in space group P4/mmm with 6 atoms in the primitive cell, and didn't keep that symmetry.", "The crystal lies 101 meV per atom above another structure of this formula, one built by analogy with a form of Ti₃NbAl₂, in space group P-3m1.", "Against the structure on which the magnetic orders were first compared, the lowest one's relaxation strains the crystal by up to 4.7%."]}, "run_times": {"this_property": ["r²SCAN single point with band energies, 9 runs (12 atoms, 480 k-points, spin-polarised): from 44 s (bands at 430 k-points) to 83 s (bands at 320 k-points) on 16 vCPUs, summing to 9.3 min.", "BoltzTraP2, band interpolation and Boltzmann transport, 4 runs (12 atoms, 22 bands): from 5 s (84 irreducible k-points) to 13 s (1,290 irreducible k-points) on 4 vCPUs (AMD EPYC), summing to 31 s.", "Together these used 2.5 vCPU-hours."]}}